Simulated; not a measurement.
{"formula": "Ba5Zn4", "space_group": "C2/m", "property": "relaxed structure and formation energy", "method": {"name": "r²SCAN", "program": "dft", "known_error": "On alloys and other crystals with few anions or none in our tests, it missed measured formation enthalpies by 0.05 eV per atom and volumes by 1.5% on average. Its competing phases and elements may have used any of our builds. Put on one zero, their energies agreed within 0.13 meV per atom in nine of ten, but about one magnetic run in fifty ended in another state."}, "notes": ["The states at the Fermi level are averaged over about 0.1 eV.", "A label such as Ba1 counts that element's sites, in the structure's order.", "The formation energy is relative to bcc Ba and hcp Zn.", "Our list of phases has no other structure of this formula, so none was compared."], "caution": "Some of these results are doubtful; see the notes after them.", "values": {"formation_energy_eV_per_atom": null, "energy_above_hull_meV_per_atom": null, "cohesive_energy_eV_per_atom": 1.93, "band_gap_eV": 0.0, "states_at_fermi_level_per_eV_per_atom": 0.4, "unenhanced_sommerfeld_coefficient_mJ_per_K2_per_mol_of_atoms": 0.93, "density_g_per_cm3": 4.8, "volume_Å3_per_atom": 36.41, "magnetic_order": "antiferromagnetic", "kind_of_order_is_decided_in_this_method": true, "net_moment_μB_per_formula_unit": 0.0, "dimensions_of_bonding": 3, "is_polar": false, "nearest_neighbours_Å": {"Zn–Zn": 2.52, "Ba–Zn": 3.38}, "neighbours": {"Ba1": "6 Zn (4 at 3.68 and 2 at 4.21 Å) and 8 Ba (4 at 3.90, 2 at 4.02 and 2 at 4.45 Å)", "Ba2": "7 Zn (3 at 3.38 to 3.39 and 4 at 3.89 to 4.04 Å) and 7 Ba at 4.02 to 4.45 Å", "Ba3": "6 Zn (3 at 3.38 to 3.40 and 3 at 3.85 to 3.90 Å) and 6 Ba at 3.90 to 4.19 Å", "Zn1": "2 Zn at 2.52 and 2.53 Å (155° apart) and 7 Ba (3 at 3.38 to 3.39 and 4 at 3.85 to 3.89 Å)", "Zn2": "1 Zn at 2.52 Å and 9 Ba at 3.38 to 4.21 Å"}, "lowest_mixture_of_other_formulas": [{"formula": "Ba2Zn", "space_group": "I4/mmm", "share_of_atoms": 0.583, "formation_energy_eV_per_atom": null, "structure_is_from": "the Materials Project"}, {"formula": "Ba2Zn3", "space_group": "Immm", "share_of_atoms": 0.417, "formation_energy_eV_per_atom": null, "structure_is_from": "Alexandria"}], "energy_above_that_mixture_meV_per_atom": null}, "structure": {"cell": {"a": 10.648, "b": 5.539, "c": 11.696, "beta": 108.15}, "sites": [["Ba", "2a", 0, 0, 0], ["Ba", "4i", 0.1227, 0, 0.3997], ["Ba", "4i", 0.2638, 0, 0.8178], ["Zn", "4i", 0.4364, 0, 0.3889], ["Zn", "4i", 0.4119, 0, 0.1674]], "relaxed_in": "r²SCAN", "before_relaxation": {"source": "a calculated one from the Alexandria database", "space_group": "C2/m", "cell": {"a": 11.673, "b": 5.42, "c": 11.476, "beta": 109.88}, "sites": [["Ba", "2a", 0, 0, 0], ["Ba", "4i", 0.1132, 0, 0.3981], ["Ba", "4i", 0.2509, 0, 0.8177], ["Zn", "4i", 0.4139, 0, 0.3907], ["Zn", "4i", 0.4381, 0, 0.1713]]}}, "notes_on_the_results": {"notes": ["DFT reaches this structure both by itself and after a learned potential has taken the relaxation's first steps. No distortion of lower symmetry was looked for, except any that an order of spins or orbitals brings, so the crystal may be unstable against one.", "The hull is built from a list of measured and predicted phases of these elements, in the same method. Most of those were relaxed by a learned potential and then loosely by DFT, which in a few left the potential's cell as it was. Unlike the crystal, the competing phases and elements weren't searched for opposed orders of spins that no one atom holds, which could lower some of them.", "Each spin is spread over several atoms or lies between them. The spin density's absolute value adds up to 3.29 μB per formula unit, and the moments within atomic spheres, without their signs, to 0.25. The state that counts as parallel spins has a net moment of 0.57 μB per formula unit, though part of that state's own spin density is opposed, so that its absolute value adds up to 1.36. DFT often gives a metal weak moments that the real one lacks, so this one's may not be real.", "In its magnetic order, a distortion strains the crystal by up to 0.6% and shifts atoms by up to 0.03 Å, which is averaged out in the structure that is given."]}, "run_times": {"relaxation_and_ground_state": ["The learned potential PET-MAD, first guess at the structure, which DFT may not use (9 atoms): 13 s on 4 vCPUs (AMD EPYC).", "r²SCAN single point, 3 runs (9 atoms): from 16 s (120 k-points, light settings) to 32 s (36 k-points, spin-polarised) on 4 vCPUs (AMD EPYC), summing to 76 s.", "r²SCAN single point, 9 runs (spin-polarised, light settings): from 13 s to 39 s (both of those: 9 atoms, 120 k-points) on 16 vCPUs (AMD EPYC), summing to 2.9 min.", "r²SCAN relaxation, 5 runs (9 atoms): from 10 s (50 k-points, spin-polarised, 2 steps) to 62 s (128 k-points, spin-polarised, 8 steps) on 16 vCPUs (AMD EPYC), summing to 2.8 min.", "r²SCAN single point, 19 runs (spin-polarised): from 17 s (9 atoms, 64 k-points, light settings) to 10 min (18 atoms, 160 k-points) on 4 vCPUs (Intel Xeon), summing to 35 min.", "r²SCAN single point, 17 runs: from 7 s (9 atoms, 120 k-points, light settings) to 4.5 min (18 atoms, 144 k-points, spin-polarised) on 16 vCPUs (Intel Xeon), summing to 17 min.", "r²SCAN relaxation, 3 runs (spin-polarised): from 32 s (9 atoms, 50 k-points, 4 steps) to 4.6 min (18 atoms, 144 k-points, 2 steps) on 16 vCPUs (Intel Xeon), summing to 8.3 min.", "r²SCAN single point with band energies (18 atoms, 144 k-points, bands at 214 k-points, spin-polarised): 11 min on 16 vCPUs (Intel Xeon).", "Together these used 14 vCPU-hours."]}}